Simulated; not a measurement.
{"formula": "ZrCo2SiC", "space_group": "Cmcm", "property": "plasma frequency and Fermi velocity", "method": {"name": "r²SCAN", "program": "The DFT code and BoltzTraP2 26.3.1", "known_error": "In our tests on 28 metals, its plasma frequencies missed the measured ones by 13% in the median and were mostly too high, most of all in the magnets Fe and FeSn, at 1.7 and 2.6 times the measured."}, "notes": ["BoltzTraP2 interpolated the bands from 2603 irreducible k-points. The sums over the Fermi surface are at 300 K, without spin–orbit coupling. The plasma frequency is Drude's, unscreened. All electrons are taken to have one mean free path λ, which isn't calculated. Correlations that make electrons heavier are left out.", "These are the figures of the magnetic order that is given, and can change much with that order.", "The remaining notes are on the crystal's structure and ground state.", "r²SCAN puts the magnetic metals Cr, Fe and Co too low in energy beside many of their compounds, so one that has been made can seem unstable, most of all where that element is among its competing phases.", "r²SCAN can give a metal moments that are too large, or that the real one lacks, and can choose the wrong order."], "structure": {"cell": {"a": 3.506, "b": 10.456, "c": 6.558}, "sites": [["Zr", "4c", 0, 0.4591, 0.25], ["Co", "8f", 0, 0.1656, 0.0583], ["Si", "4c", 0, 0.7343, 0.25], ["C", "4a", 0, 0, 0]], "relaxed_in": "r²SCAN", "starting_structure": "a calculated one, made by putting other elements into a structure from the Materials Project or the Crystallography Open Database and relaxing it with the learned potential PET-OMat"}, "values": {"plasma_frequency_eV": 1.65, "rms_fermi_velocity_1e5_m_per_s": 2.09, "resistivity_times_mean_free_path_1e-16_ohm_m2": 40.8, "lowest_plasma_frequency_eV": 1.23, "highest_plasma_frequency_eV": 1.88, "resistivity_times_mean_free_path_along_best_axis_1e-16_ohm_m2": 30.9, "resistivity_times_mean_free_path_along_worst_axis_1e-16_ohm_m2": 74.0}, "ground_state": {"method": "r²SCAN", "program": "dft", "energy_above_hull_meV_per_atom": 46, "magnetic_order": "antiferromagnetic"}, "notes_on_the_results": {"notes": ["The plasma frequency is 1.88 eV along c, 1.78 along a and 1.23 along b, with a root mean square of 1.65. On their own k-mesh, these sums have 0.29 states per eV and atom at the Fermi level.", "The resistivity times λ is 30.9 × 10⁻¹⁶ Ω m² along c, 36.2 along a and 74.0 along b, with a harmonic mean of 40.8."]}, "run_times": {"this_property": ["r²SCAN single point with band energies, 16 runs (20 atoms, 392 k-points, spin-polarised): from 29 s (bands at 66 k-points) to 82 s (bands at 320 k-points) on 16 vCPUs (AMD EPYC), summing to 15 min.", "BoltzTraP2, band interpolation and Boltzmann transport, 5 runs (20 atoms, 16 bands): from 3 s (66 irreducible k-points) to 37 s (2,603 irreducible k-points) on 4 vCPUs (AMD EPYC), summing to 54 s.", "Together these used 4.0 vCPU-hours."]}}